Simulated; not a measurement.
{"solid": "Cu9Al4", "about": "A crystal that was tested as a rival to conductors in their atomic layer deposition. It may be unstable, or no solid at these temperatures. It was relaxed from a database's structure, with no shaking. No other forms were searched, so this needn't be the lowest or the usual one.", "method": "Plane-wave PAW DFT, with no Hubbard U or spin–orbit coupling. rev-vdW-DF2 made the structures, and the other functionals are single points on those. Each energy had a search for lower electronic states, and is extrapolated to no smearing. optB88-vdW is close kin to rev-vdW-DF2, so their agreement shows little, and RPBE has no dispersion, which leaves layered and molecular crystals strained or unbound. Every functional's thermal terms come from rev-vdW-DF2's harmonic phonons (by phonopy), at a fixed volume, with no electronic, magnetic or configurational entropy. Melting, sublimation and other changes of phase are ignored.", "lab_check": "Against 26 measured enthalpies of formation of silicides and aluminides, the mean absolute error was 0.032 eV an atom (5.9% of the mean size) in rev-vdW-DF2, 0.046 (8.6%) in r²SCAN+rVV10, 0.049 (9.1%) in optB88-vdW and 0.026 (4.8%) in RPBE. In rev-vdW-DF2, 226 differences between them of over 0.1 eV an atom (0.29 on average) were 15% off, and 100% had the right sign. So rev-vdW-DF2 met our pass mark (0.07 eV an atom and 15%, with differences under 50% off and 85% right in sign). Other solids weren't checked.", "formation_in_eV_an_atom": {"from": "solid Cu and solid Al", "static_energy": {"rev-vdW-DF2": -0.212, "r²SCAN+rVV10": -0.229, "optB88-vdW": -0.205, "RPBE": -0.209}, "agreement_on_that": "The methods agree on the sign, and range over 0.02 eV an atom, or 11% of their mean.", "enthalpy_at_298_K": {"rev-vdW-DF2": -0.211, "r²SCAN+rVV10": -0.228, "optB88-vdW": -0.204, "RPBE": -0.208}, "free_energy_at_200_°C": {"rev-vdW-DF2": -0.214, "r²SCAN+rVV10": -0.231, "optB88-vdW": -0.207, "RPBE": -0.211}, "free_energy_at_300_°C": {"rev-vdW-DF2": -0.214, "r²SCAN+rVV10": -0.232, "optB88-vdW": -0.208, "RPBE": -0.211}, "free_energy_at_400_°C": {"rev-vdW-DF2": -0.215, "r²SCAN+rVV10": -0.232, "optB88-vdW": -0.208, "RPBE": -0.212}}, "in_rev-vdW-DF2": {"space_group": "P-43m (215)", "volume_in_Å³_an_atom": 12.62, "shortest_distances_in_Å": {"Al–Al": 2.997, "Al–Cu": 2.46, "Cu–Cu": 2.465}, "structure": {"cell": {"a_Å": 8.689, "b_Å": 8.689, "c_Å": 8.689, "alpha": 90.0, "beta": 90.0, "gamma": 90.0}, "fractional_positions": "Al 0.1220 0.1220 0.1220; Al 0.8780 0.1220 0.8780; Al 0.8780 0.8780 0.1220; Al 0.1220 0.8780 0.8780; Al 0.8093 0.4651 0.1907; Al 0.4651 0.8093 0.1907; Al 0.8093 0.5349 0.8093; Al 0.5349 0.8093 0.8093; Al 0.1907 0.8093 0.4651; Al 0.8093 0.1907 0.4651; Al 0.5349 0.1907 0.1907; Al 0.4651 0.1907 0.8093; Al 0.1907 0.4651 0.8093; Al 0.1907 0.5349 0.1907; Al 0.8093 0.8093 0.5349; Al 0.1907 0.1907 0.5349; Cu 0.3251 0.6749 0.6749; Cu 0.6439 0.0000 0.0000; Cu 0.0000 0.0000 0.3561; Cu 0.0000 0.0000 0.6439; Cu 0.0000 0.6439 0.0000; Cu 0.0000 0.3561 0.0000; Cu 0.8551 0.5000 0.5000; Cu 0.1449 0.5000 0.5000; Cu 0.5000 0.5000 0.8551; Cu 0.5000 0.5000 0.1449; Cu 0.3561 0.0000 0.0000; Cu 0.5000 0.8551 0.5000; Cu 0.3165 0.3165 0.0305; Cu 0.6835 0.0305 0.6835; Cu 0.6835 0.9695 0.3165; Cu 0.9695 0.6835 0.3165; Cu 0.0305 0.6835 0.6835; Cu 0.3165 0.6835 0.9695; Cu 0.6835 0.3165 0.9695; Cu 0.0305 0.3165 0.3165; Cu 0.3165 0.0305 0.3165; Cu 0.9695 0.3165 0.6835; Cu 0.3165 0.9695 0.6835; Cu 0.6835 0.6835 0.0305; Cu 0.6749 0.6749 0.3251; Cu 0.6749 0.3251 0.6749; Cu 0.3251 0.3251 0.3251; Cu 0.8312 0.1688 0.1688; Cu 0.1688 0.1688 0.8312; Cu 0.1688 0.8312 0.1688; Cu 0.8312 0.8312 0.8312; Cu 0.6055 0.3945 0.3945; Cu 0.3945 0.3945 0.6055; Cu 0.3945 0.6055 0.3945; Cu 0.6055 0.6055 0.6055; Cu 0.5000 0.1449 0.5000"}, "phonons": {"atoms_in_the_supercell": 52, "highest_in_cm⁻¹_with_no_LO–TO_splitting": 341, "zero_point_energy_in_eV_an_atom": 0.034, "entropy_at_298_K_in_J/K_a_mole_of_formula_units": 413.4}}, "run_times": ["rev-vdW-DF2 relaxation of a crystal (52 atoms): 19 s on 16 vCPUs (AMD EPYC).", "rev-vdW-DF2 single point, with a search for lower electronic states (52 atoms): 65 s on 16 vCPUs (AMD EPYC).", "r²SCAN+rVV10 single point, with a search for lower electronic states (52 atoms): 298 s on 16 vCPUs (AMD EPYC).", "optB88-vdW single point, with a search for lower electronic states (52 atoms): 66 s on 16 vCPUs (AMD EPYC).", "RPBE single point, with a search for lower electronic states (52 atoms): 72 s on 16 vCPUs (AMD EPYC).", "rev-vdW-DF2 forces for phonopy's finite displacements, in the DFT code (52 atoms): 348 s on 16 vCPUs (AMD EPYC)."]}